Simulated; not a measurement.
{"formula": "Zr6ON2", "space_group": "Pnnm", "property": "optical response and colour of a metal", "method": {"name": "r²SCAN", "program": "dft", "known_error": "In our tests on 21 metals, its reflectance near 633 nm missed the measured one by 4 percentage points in the median, but by 19 to 28 in copper, TiN and AuAl₂, and in an earlier test by 38 in VN."}, "notes": ["The spectrum is that of independent particles, without local fields or spin–orbit coupling. The free electrons' damping isn't calculated, but taken as 0.1 eV. The transitions between bands are smeared by 0.1 eV, and their lifetimes, which would smooth peaks and dips, are left out.", "A reflectance is a flat surface's at normal incidence, and the colour is that of its mirror reflection in daylight. They and ε are means over polarisations. The film is free-standing and has that mean ε, and the sunlight is AM1.5G. The sphere is far smaller than the wavelength, and a value for a range is a mean over photon energy.", "The lowest plasmon is taken as the first energy at which ε₁ rises through zero with an ε₂ under 2, or under 5 if that zero is sharp. The strongest peak of energy loss can lie far higher. Over 8 eV ε₁ often grazes zero, so the plasmon can be many eV wide, and another zero could have counted. Its energy hasn't been tested against measurement."], "values": {"unscreened_plasma_energy_of_free_electrons_eV": 2.28, "least_unscreened_plasma_energy_over_polarisations_eV": 1.85, "polarisation_of_plasmon_and_onset": "along b", "lowest_plasmon_eV": 15.27, "interband_onset_eV": null, "reflectance_percent": {"450 nm": 44, "550 nm": 45, "633 nm": 48, "650 nm": 48}, "permittivity_at_633_nm": {"ε1": 2.3, "ε2": 16}, "interband_ε2": {"0.5 eV": 50, "0.75 eV": 30, "1 eV": 28, "1.25 eV": 21, "1.5 eV": 20, "2 eV": 15, "3 eV": 12, "5 eV": 7.7}, "colour_CIELAB": {"L*": 73, "a*": 1, "b*": 2, "C*": 2}, "sunlight_absorbed_by_an_opaque_piece_percent": 49, "daylight_through_a_10_nm_film_percent": 31, "width_of_hyperbolic_range_eV": 0.0, "absorption_of_a_small_sphere_in_water_um2_per_um3": {"400 to 700 nm": 16, "700 to 1350 nm": 6.1}, "mean_interband_ε2_from_800_to_2500_nm": 28}, "structure": {"cell": {"a": 5.198, "b": 5.662, "c": 9.851}, "sites": [["Zr", "4g", 0.2396, 0.3345, 0], ["Zr", "8h", 0.2515, 0.8352, 0.17], ["O", "2a", 0, 0, 0], ["N", "4f", 0, 0.5, 0.1643]], "relaxed_in": "r²SCAN", "starting_structure": "a calculated one from the Alexandria database"}, "ground_state": {"method": "r²SCAN", "program": "dft", "energy_above_hull_meV_per_atom": 35, "magnetic_order": "none"}, "notes_on_the_results": {"notes": ["The DFT code found the electrons' ground state again for the spectrum, with its own PAW datasets, at the structure that an earlier build had relaxed. The spectrum's ε₁ includes, at each photon energy, the part from the empty bands above those that are summed, and from the atoms' cores where their datasets allow that.", "The free electrons' plasma energy is 2.28 eV (2.4 along a, 2.5 along b and 1.9 along c). The plasmon is given for light polarised along b, where the crystal conducts best. That polarisation's ε₁ first rises through zero at 0.70 eV, but with an ε₂ of 26 that is too damped to count as a plasmon. The lowest zero that is sharp, or has little loss, is the plasmon at 15.27 eV.", "For light polarised along b, the ε₂ of the transitions between bands is already over 1 at 0.3 eV, the lowest energy that is looked at, so no onset is given. A clear window, in which it stays under 1 just above the plasmon, is looked for only where the plasmon lies under 5 eV.", "At 633 nm, by axis, ε is −1.2 + 15i along a, 5.2 + 14i along b and 2.8 + 18i along c. Depending on the polarisation, it reflects 51% along a, 43% along b and 50% along c, a contrast of 8 points.", "The absorption of a small sphere of it in water has no strong, clear peak between 0.5 and 5 eV, but rises to 47 μm² per μm³ by 5 eV. The sphere's plasmon needs ε₁ near −3.5 and a small ε₂.", "From 0.70 eV to 2.11 eV, ε₁ is negative for one polarisation and positive for another, and that is the widest of several such stretches. But to count as hyperbolic it has to be larger in size than ε₂ in both, and no such range is 0.05 eV wide. Within that stretch it comes nearest at 0.83 eV, where ε is −12 + 36i along a, 5.5 + 28i along b and 7.4 + 24i along c.", "ε₁ only grazes zero at the plasmon of 15.27 eV, so a small change in ε₁ would remove that crossing. At energies just above the plasmon it stays under 0.02, and it turns negative again at 15.45 eV. Its widest positive stretch after that is from 16.46 eV to the spectrum's end, at 24.00 eV."]}, "run_times": {"this_property": ["r²SCAN single point with independent-particle optics (18 atoms, 216 k-points, 149 empty bands, k·p interpolation between the k-points): 64 s on 16 vCPUs (Intel Xeon)."]}}